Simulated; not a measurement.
{"formula": "KNa2InCl6", "space_group": "R3", "property": "band gap", "method": {"name": "HSE06, without phonons or spin–orbit coupling, but for the values that name the coupling", "program": "dft"}, "notes": ["Coordinates of k are in the reciprocal axes of the conventional cell."], "structure": {"cell": {"a": 6.955, "c": 18.922}, "sites": [["K", "3a", 0, 0, 0], ["Na", "3a", 0, 0, 0.1956], ["Na", "3a", 0, 0, 0.7109], ["In", "3a", 0, 0, 0.5172], ["Cl", "9b", 0.0315, 0.3554, 0.1118], ["Cl", "9b", 0.0702, 0.7063, 0.2681]], "relaxed_in": "r²SCAN+rVV10", "starting_structure": "a calculated one from the Alexandria database"}, "values": {"band_gap_eV": 5.25, "gap_type": "indirect", "valence_top_at": "zone-boundary point k = (0, 0.5, 1)", "conduction_bottom_at": "Γ", "least_direct_gap_eV": 5.31, "least_direct_gap_at": "Γ", "band_gap_with_spin_orbit_eV": 5.23}, "ground_state": {"method": "r²SCAN+rVV10", "program": "dft", "energy_above_hull_meV_per_atom": 29, "band_gap_eV": 4.4, "magnetic_order": "none"}, "notes_on_the_results": {"notes": ["The gap with spin–orbit coupling is HSE06's, less the 0.02 eV that the coupling takes from the gap in r²SCAN on this structure."], "on_the_method": {"known_error": "In our tests on ten ionic halides to which it gave 4 to 6 eV, HSE06 was 1.1 to 2.6 eV narrower than the measured band gap."}}, "run_times": {"this_property": ["HSE06 single point with band energies (10 atoms, 25 k-points, bands at 4 k-points): 22 s on 16 vCPUs (Intel Xeon).", "r²SCAN single point, 2 runs (10 atoms): 9 s (50 k-points) and 21 s (162 k-points) on 4 vCPUs (Intel Xeon).", "r²SCAN single point with band energies, 2 runs (10 atoms, 50 k-points): 14 s (bands at 26 k-points) and 18 s (bands at 41 k-points) on 4 vCPUs (Intel Xeon).", "r²SCAN+SOC single point with band energies (10 atoms, 50 k-points, with a search for the band edges over many further k-points): 31 s on 16 vCPUs (Intel Xeon).", "Together these used 18 vCPU-minutes.", "Of these, the runs added for a study of the band edges with spin–orbit coupling (methods run: r²SCAN, r²SCAN+SOC) used 12 vCPU-minutes.", "A calculation may also rest on runs that weren't added for it."]}}